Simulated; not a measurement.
{"formula": "Sr2Pd4SnSb3", "space_group": "P-4m2", "property": "Bader charges", "method": {"name": "r²SCAN, with Bader's analysis of the density", "program": "our DFT code", "known_error": "In our tests on over 100 crystals, our DFT code's and VASP's mean charges of an element differed by 0.01 e in the median, and by about 0.3 e at most, in perchlorates, where our DFT code's match a calculation with all the electrons."}, "notes": ["Sites are numbered by element in the order of the structure's list, and are given only where an element's atoms differ by 0.05 e or more.", "A Bader charge is not an oxidation state: in a salt it's usually smaller, and in an alloy it also counts how the atoms share the space.", "Our own script averages the atoms' charges, and gives any maximum of the density on a bond between two like atoms of a non-metal or metalloid to those atoms.", "Electrons between the atoms, as in an electride, count as an atom's unless the density has a maximum there.", "The values leave out spin–orbit coupling."], "values": {"mean_charges_e": {"Sr": 1.43, "Pd": -0.7, "Sn": 0.25, "Sb": -0.11}, "charges_of_unlike_sites_e": {"Pd1": -0.56, "Pd2": -0.56, "Pd3": -0.84, "Sb1": -0.06, "Sb2": -0.13}, "mean_basin_volumes_Å3": {"Sr": 19.5, "Pd": 22.7, "Sn": 23.8, "Sb": 26.4}}, "structure": {"cell": {"a": 4.622, "c": 10.905}, "sites": [["Sr", "2g", 0, 0.5, 0.2408], ["Pd", "1a", 0, 0, 0], ["Pd", "1b", 0.5, 0.5, 0], ["Pd", "2g", 0, 0.5, 0.6304], ["Sn", "1c", 0.5, 0.5, 0.5], ["Sb", "1d", 0, 0, 0.5], ["Sb", "2g", 0, 0.5, 0.8731]], "relaxed_in": "r²SCAN", "starting_structure": "a calculated one from the Alexandria database"}, "ground_state": {"method": "r²SCAN", "program": "our DFT code", "energy_above_hull_meV_per_atom": 0, "magnetic_order": "none"}, "run_times": {"this_property": ["Our DFT code, r²SCAN single point with Bader charges (10 atoms, 384 k-points): 42 s on 4 vCPUs (AMD EPYC)."]}}